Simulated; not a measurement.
{"material": "amorphous SiO₂/largely crystalline HfO₂ with an oxide layer of 50% Sr and 50% Ti", "family": "dipole layers between amorphous silica and largely crystalline hafnia", "design": {"dopant": "Sr", "codopant": "Ti", "share": 50}, "added_cations_1e14_per_cm2": {"Sr": 3.63, "Ti": 3.63}, "method": "Learned potentials made this structure. NEP89 quenched the two films, and PET-MAD relaxed them, and then, with every mass set to 25 u, melted the middle of the stack at 5000 K, held it at 3200 K for 4.5 ps, cooled it to 1400 K in 9 ps and then to 100 K, and relaxed it. r²SCAN at 500 eV (PAW, Γ point, dipole correction) then relaxed it for up to 12 steps, towards 0.12 eV/Å. Atoms tagged 0 stayed where the potentials put them, and those tagged 2 moved as one body. The undoped stacks' and crystalline oxides' values were calculated beforehand in the DFT code, with the same PAW files. A threshold shift is the vacuum step of a blank, which is the same stack with a layer of HfO₂, less this stack's.", "check_against_measurements": "This method missed its check: for six elements, differences between mean shifts were 0.32 V off, where 0.25 was allowed and predicting no change gives 0.44. That supports a large change's direction, and not its size. The other quantities are unchecked. Measured with Sr alone, in other stacks: the most negative of five caps of unknown dose (Kirsch et al., Applied Physics Letters, 2008), whose shifts were 0.25 to 0.6 V in size (Sivasubramani et al., VLSI Symposium 2007). Measured with Ti alone, in other stacks: about +0.25 V for 1 nm of its oxide (Maeng et al., Applied Physics Letters 96, 082905, 2010).", "limits": "There is no silicon channel, gate metal or fixed charge, and the layer was put at the interface by hand. The potentials have no explicit long-range electrostatics. PET-MAD's energies favour large dipoles more than r²SCAN's do, so it probably exaggerates differences between layers. The slab's free faces can set its gap. The melt's height is fixed by an assumed volume for each oxide, which the added thickness mostly repeats.", "note": "This is one small glass. Its step scatters from glass to glass by 0.6 to 1.2 V, depending on the layer, so only the mean of many is a prediction. A state's shares are as the DFT code divides it among the atoms, and another division would give other shares.", "zero_of_the_shifts": "The blank only adds HfO₂ to HfO₂, which should shift nothing, yet its vacuum step lies 0.26 ± 0.05 V from that of the stack with no layer, for an unknown cause. So the zero of these shifts is unsure by about that much, and those from the blank were mostly more negative than the measured ones.", "threshold_shift_of_all_cells_V": {"mean": -0.597, "standard_error": 0.075, "cells": 128, "mean_from_the_stack_with_no_layer": -0.332}, "r2SCAN": {"vacuum_step_hafnia_less_silica_eV": -0.249, "slab_gap_eV": 2.151, "highest_filled_state_shares": {"Si": 0.0, "O": 0.94, "Hf": 0.06, "Ti": 0.0, "Sr": 0.0}, "lowest_empty_state_shares": {"Si": 0.01, "O": 0.2, "Hf": 0.01, "Ti": 0.78, "Sr": 0.0}, "threshold_shift_V": -0.912, "largest_force_left_eV_per_angstrom": 0.112, "dopants": {"Sr": {"effective_coordination_number": 5.87, "oxygen_bond_angstrom": 2.574, "share_of_its_oxygens_on_Si": 0.39, "share_of_its_oxygens_on_Hf": 0.7}, "Ti": {"effective_coordination_number": 4.14, "oxygen_bond_angstrom": 1.846, "share_of_its_oxygens_on_Si": 0.38, "share_of_its_oxygens_on_Hf": 0.75}}, "Si_O_Si_bridges": 42, "oxygens_on_one_Si": 12, "O_O_bonds": 0}, "structure_from_the_learned_potentials": {"cell_angstrom": [10.5, 10.5, 29.0], "elements": "Si Si O O Si O Si O Si Si O O O O O O Si O O Si O O Si O O O O O Si O O O O Si O O Si Si O O Si O Si Si O O Si Si O O O O O O Si O O O O O O O Si O O Si O Si Si O O Si O O O O O O Hf O Hf O O O Hf O O O O O O O Hf O O Hf O O O Hf O Hf Hf Hf Hf O Hf O Hf Hf O Hf O O O O O Hf O O Hf Hf O O Hf Hf O O O O O O O O O Hf Hf O O O Hf O Hf Hf Ti Sr O Ti O Sr O O O O Sr O O O O Sr Ti O O Ti", "tags": "01010000111000011101111001001111111001100001110001010110001110011110111022211112211121111122122211112122122121122121211221212111121112221121111211111111111111111111", "positions_angstrom": [[4.026, 0.804, 6.022], [7.858, 4.65, 10.947], [7.85, 9.579, 5.176], [7.981, 5.865, 9.819], [6.425, 9.243, 5.934], [7.815, 1.216, 8.39], [9.622, 6.257, 5.852], [5.628, 2.714, 8.67], [4.669, 7.615, 10.921], [2.65, 2.655, 10.82], [1.003, 5.799, 11.498], [0.784, 2.546, 5.331], [5.471, 4.987, 5.383], [0.204, 5.222, 5.151], [9.85, 6.064, 7.47], [5.909, 7.526, 9.869], [6.893, 2.057, 9.487], [1.97, 9.725, 9.193], [6.724, 6.075, 7.444], [6.582, 6.224, 9.071], [10.369, 4.398, 9.545], [3.391, 3.841, 9.965], [0.196, 4.39, 11.116], [9.876, 7.841, 5.504], [8.093, 5.905, 5.342], [3.974, 9.085, 10.829], [2.8, 4.302, 5.271], [1.184, 4.244, 7.344], [3.752, 6.628, 13.575], [6.426, 1.135, 10.766], [1.458, 6.4, 8.949], [2.257, 1.699, 9.519], [7.606, 1.743, 13.093], [4.626, 3.964, 8.951], [5.559, 5.094, 9.561], [3.598, 0.368, 7.556], [8.024, 10.09, 8.3], [1.907, 6.69, 10.446], [4.9, 7.263, 12.513], [4.524, 2.376, 5.866], [1.084, 0.961, 5.635], [5.212, 10.276, 5.55], [9.383, 9.387, 5.746], [8.67, 9.278, 11.295], [9.269, 4.49, 11.834], [3.496, 2.35, 12.106], [1.238, 4.073, 5.732], [2.177, 0.593, 8.344], [4.113, 4.438, 7.523], [5.347, 0.472, 13.154], [6.049, 7.687, 5.535], [3.488, 6.561, 10.517], [2.629, 0.649, 5.154], [8.285, 9.362, 9.728], [6.729, 0.631, 12.318], [6.734, 9.429, 7.536], [9.28, 9.691, 7.351], [1.032, 0.646, 7.222], [7.754, 3.255, 10.122], [1.195, 3.197, 11.427], [9.245, 7.878, 11.92], [10.432, 10.447, 5.053], [4.257, 4.004, 5.966], [7.343, 9.615, 12.194], [3.725, 5.062, 13.64], [2.404, 9.49, 10.719], [9.741, 10.443, 11.616], [0.467, 5.274, 8.364], [4.569, 0.315, 14.584], [6.757, 5.024, 12.01], [1.469, 8.147, 11.041], [6.55, 6.152, 5.849], [5.577, 9.812, 23.135], [8.042, 8.393, 21.792], [3.027, 9.936, 23.248], [0.221, 1.752, 13.608], [2.242, 7.334, 13.453], [0.342, 1.148, 21.302], [1.855, 4.394, 18.357], [0.05, 9.964, 23.291], [9.878, 1.389, 22.938], [3.071, 10.208, 14.457], [0.106, 4.921, 21.017], [8.378, 2.852, 19.617], [9.646, 4.727, 22.805], [7.87, 6.64, 19.904], [6.234, 6.712, 16.278], [7.561, 4.184, 14.456], [3.578, 0.687, 18.503], [1.008, 7.345, 16.339], [3.138, 6.593, 23.176], [8.067, 4.541, 21.621], [1.513, 1.012, 18.413], [0.642, 3.052, 23.085], [8.511, 6.419, 23.266], [6.798, 9.997, 21.565], [9.153, 0.65, 15.313], [9.821, 0.765, 17.982], [5.436, 5.252, 21.105], [8.896, 4.754, 19.566], [5.606, 1.337, 21.329], [7.99, 7.386, 17.852], [4.282, 8.276, 22.686], [1.972, 3.048, 21.559], [1.306, 8.077, 18.33], [2.794, 8.302, 21.272], [1.683, 9.999, 21.642], [5.936, 1.323, 17.878], [4.334, 1.089, 22.939], [7.941, 1.535, 18.314], [10.273, 4.796, 18.065], [9.704, 8.068, 22.843], [0.451, 6.479, 23.147], [5.439, 9.764, 15.52], [2.872, 4.841, 21.332], [3.751, 3.806, 18.648], [5.859, 1.78, 23.947], [4.268, 2.39, 17.281], [7.205, 10.457, 19.551], [8.729, 2.999, 23.647], [7.008, 6.368, 21.749], [5.261, 10.134, 19.002], [8.117, 0.909, 22.217], [8.273, 9.062, 16.78], [4.401, 4.976, 22.84], [0.04, 5.53, 16.048], [7.337, 5.045, 18.274], [1.153, 9.846, 16.806], [2.035, 6.352, 19.2], [3.558, 3.053, 23.01], [0.341, 8.153, 21.278], [8.636, 6.185, 16.319], [10.313, 3.858, 15.016], [5.63, 6.805, 23.123], [2.812, 1.184, 21.418], [1.765, 6.503, 21.578], [2.242, 8.589, 15.319], [1.535, 9.76, 19.482], [6.09, 4.332, 23.627], [1.385, 2.747, 19.527], [8.867, 2.544, 14.592], [5.917, 8.419, 18.119], [7.054, 4.589, 16.343], [6.919, 2.846, 22.707], [9.736, 10.067, 16.531], [4.963, 5.8, 18.831], [5.227, 4.004, 16.497], [5.112, 8.186, 16.385], [10.168, 6.428, 14.058], [2.168, 3.155, 14.48], [1.932, 4.874, 16.469], [8.042, 2.744, 16.59], [0.474, 9.116, 13.971], [9.888, 7.769, 18.425], [5.419, 3.381, 13.19], [1.983, 0.083, 11.799], [2.188, 2.282, 16.989], [4.036, 7.445, 14.964], [5.221, 8.928, 20.728], [7.624, 6.602, 13.627], [0.507, 0.209, 12.88], [4.427, 1.798, 15.232], [3.389, 8.406, 17.164], [0.362, 7.489, 12.92]]}, "structure_after_r2SCAN": {"cell_angstrom": [10.5, 10.5, 29.0], "elements": "Si Si O O Si O Si O Si Si O O O O O O Si O O Si O O Si O O O O O Si O O O O Si O O Si Si O O Si O Si Si O O Si Si O O O O O O Si O O O O O O O Si O O Si O Si Si O O Si O O O O O O Hf O Hf O O O Hf O O O O O O O Hf O O Hf O O O Hf O Hf Hf Hf Hf O Hf O Hf Hf O Hf O O O O O Hf O O Hf Hf O O Hf Hf O O O O O O O O O Hf Hf O O O Hf O Hf Hf Ti Sr O Ti O Sr O O O O Sr O O O O Sr Ti O O Ti", "tags": "01010000111000011101111001001111111001100001110001010110001110011110111022211112211121111122122211112122122121122121211221212111121112221121111211111111111111111111", "positions_angstrom": [[4.026, 0.804, 6.022], [7.905, 4.637, 10.93], [7.85, 9.579, 5.176], [8.021, 5.84, 9.792], [6.425, 9.243, 5.934], [7.815, 1.216, 8.39], [9.622, 6.257, 5.852], [5.628, 2.714, 8.67], [4.714, 7.615, 10.865], [2.691, 2.647, 10.796], [1.06, 5.776, 11.452], [0.784, 2.546, 5.331], [5.471, 4.987, 5.383], [0.204, 5.222, 5.151], [9.85, 6.064, 7.47], [5.955, 7.531, 9.821], [6.898, 2.053, 9.477], [1.98, 9.724, 9.178], [6.724, 6.075, 7.444], [6.615, 6.214, 9.066], [10.396, 4.379, 9.538], [3.397, 3.858, 9.949], [0.244, 4.368, 11.104], [9.876, 7.841, 5.504], [8.093, 5.905, 5.342], [4.013, 9.082, 10.773], [2.8, 4.302, 5.271], [1.184, 4.244, 7.344], [3.829, 6.576, 13.49], [6.447, 1.102, 10.73], [1.471, 6.398, 8.918], [2.268, 1.714, 9.493], [7.66, 1.658, 13.045], [4.641, 3.973, 8.949], [5.589, 5.089, 9.559], [3.598, 0.368, 7.556], [8.024, 10.09, 8.3], [1.957, 6.674, 10.403], [4.956, 7.246, 12.44], [4.524, 2.376, 5.866], [1.084, 0.961, 5.635], [5.212, 10.276, 5.55], [9.383, 9.387, 5.746], [8.724, 9.232, 11.259], [9.315, 4.46, 11.814], [3.57, 2.309, 12.05], [1.238, 4.073, 5.732], [2.177, 0.593, 8.344], [4.113, 4.438, 7.523], [5.376, 0.392, 13.058], [6.049, 7.687, 5.535], [3.536, 6.565, 10.442], [2.629, 0.649, 5.154], [8.314, 9.334, 9.7], [6.77, 0.567, 12.262], [6.734, 9.429, 7.536], [9.28, 9.691, 7.351], [1.032, 0.646, 7.222], [7.772, 3.24, 10.114], [1.248, 3.185, 11.414], [9.312, 7.834, 11.862], [10.432, 10.447, 5.053], [4.257, 4.004, 5.966], [7.389, 9.556, 12.143], [3.824, 5.011, 13.531], [2.442, 9.476, 10.693], [9.785, 10.406, 11.577], [0.467, 5.274, 8.364], [4.629, 0.25, 14.496], [6.81, 5.03, 11.989], [1.521, 8.126, 11.004], [6.55, 6.152, 5.849], [5.784, 9.739, 22.996], [8.25, 8.319, 21.653], [3.234, 9.862, 23.109], [0.296, 1.754, 13.478], [2.324, 7.267, 13.364], [0.552, 1.081, 21.162], [1.98, 4.334, 18.232], [0.257, 9.89, 23.152], [10.086, 1.316, 22.799], [3.124, 10.174, 14.37], [0.296, 4.838, 20.873], [8.5, 2.762, 19.491], [9.853, 4.653, 22.666], [8.081, 6.578, 19.768], [6.346, 6.642, 16.149], [7.676, 4.114, 14.366], [3.72, 0.618, 18.366], [1.112, 7.287, 16.225], [3.345, 6.52, 23.037], [8.274, 4.468, 21.482], [1.643, 0.943, 18.287], [0.849, 2.979, 22.946], [8.718, 6.345, 23.127], [7.005, 9.924, 21.426], [9.359, 0.55, 15.185], [9.968, 0.688, 17.851], [5.655, 5.155, 20.966], [9.036, 4.66, 19.447], [5.813, 1.263, 21.19], [8.117, 7.342, 17.735], [4.489, 8.202, 22.548], [2.179, 2.975, 21.42], [1.444, 8.021, 18.231], [3.002, 8.229, 21.133], [1.89, 9.925, 21.503], [6.08, 1.259, 17.767], [4.541, 1.016, 22.8], [8.09, 1.436, 18.199], [10.406, 4.738, 17.948], [9.911, 7.994, 22.704], [0.658, 6.405, 23.008], [5.501, 9.713, 15.435], [3.079, 4.767, 21.192], [3.878, 3.741, 18.515], [6.066, 1.706, 23.808], [4.398, 2.312, 17.167], [7.38, 10.361, 19.403], [8.936, 2.925, 23.508], [7.215, 6.294, 21.61], [5.414, 10.083, 18.882], [8.324, 0.835, 22.078], [8.343, 9.029, 16.657], [4.608, 4.903, 22.702], [0.155, 5.473, 15.951], [7.463, 4.97, 18.182], [1.304, 9.768, 16.711], [2.181, 6.288, 19.077], [3.765, 2.98, 22.871], [0.54, 8.063, 21.129], [8.745, 6.124, 16.219], [10.403, 3.798, 14.929], [5.837, 6.732, 22.984], [3.019, 1.111, 21.279], [1.972, 6.429, 21.439], [2.35, 8.525, 15.236], [1.699, 9.7, 19.36], [6.297, 4.258, 23.488], [1.549, 2.68, 19.393], [8.973, 2.474, 14.511], [6.051, 8.351, 18.009], [7.187, 4.494, 16.261], [7.126, 2.772, 22.568], [9.872, 9.954, 16.431], [5.077, 5.721, 18.727], [5.355, 3.937, 16.375], [5.222, 8.107, 16.298], [10.248, 6.356, 13.971], [2.256, 3.093, 14.381], [2.049, 4.814, 16.347], [8.174, 2.644, 16.476], [0.554, 9.043, 13.901], [10.014, 7.778, 18.262], [5.522, 3.329, 13.155], [2.02, 0.069, 11.766], [2.318, 2.207, 16.861], [4.124, 7.378, 14.881], [5.411, 8.858, 20.6], [7.718, 6.56, 13.625], [0.546, 0.166, 12.849], [4.526, 1.738, 15.13], [3.501, 8.302, 17.081], [0.437, 7.449, 12.859]]}, "run_times": ["melt and quench of 2 cells with the learned potential PET-MAD, 64 runs (164 atoms): 2,207 to 5,026 s each on 4 vCPUs (AMD EPYC, Intel Xeon).", "r²SCAN relaxation, 128 runs (164 atoms): 118 to 1,129 s each on 16 vCPUs (AMD EPYC, Intel Xeon).", "HSE06 single point, 4 runs (164 atoms): 443 to 894 s each on 16 vCPUs (AMD EPYC, Intel Xeon)."]}